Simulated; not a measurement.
{"formula": "Hg2PaBr5", "space_group": "I4/mmm", "property": "magnetic ground state among collinear orders", "method": {"name": "r²SCAN+rVV10", "program": "dft", "known_error": "On compounds of Ce, Yb and the actinides in our tests, it told rightly whether a magnet has a net moment or is an antiferromagnet in 29 of 41, and gave moments to 30 of 43 that have no magnetic order. Its competing phases and elements may have used any of our builds. Put on one zero, their energies agreed within 0.13 meV per atom in nine of ten, but about one magnetic run in fifty ended in another state."}, "notes": ["The moments are spins alone, and a site's is that within a sphere whose radius is about 0.4 of its atom's shortest bond.", "The values with spin–orbit coupling rest on a further run, with no atom moved and the spins started along c. All the others leave it out.", "Few compounds of Pa have been made, so a missing competing phase is likelier than usual.", "A partly filled 5f shell has several states in r²SCAN, and a calculation can end in one that is up to 0.1 eV per atom above the lowest, with another gap and another ranking of the magnetic orders.", "The moments on protactinium are the spins alone, without the orbital moment, which opposes the spin and is usually as large or larger. The real moments on protactinium, and their order, may be quite different, or they may vanish.", "r²SCAN+rVV10 can give a metal moments that are too large, or that the real one lacks, and can choose the wrong order."], "caution": "Some of these results are doubtful; see the notes after them.", "values": {"magnetic_order": "antiferromagnetic", "kind_of_order_is_decided_in_this_method": false, "net_moment_μB_per_formula_unit": 0.0, "site_moments_μB": {"Pa": [0.5, -0.5]}, "with_spin_orbit": {"sizes_of_spin_moments_μB": {"Pa": 0.29}}, "without_it_on_the_same_k_points": {"sizes_of_spin_moments_μB": {"Pa": 0.44}}, "list_of_orders": [{"order": "the ground state's order (spins opposed in all of the Pa–Pa pairs at 5.72 Å and half at 7.71 Å)", "energy_meV_per_magnetic_atom": -0.1}, {"order": "parallel spins", "energy_meV_per_magnetic_atom": 0}, {"order": "spins opposed in none of the Pa–Pa pairs at 5.72 Å and all at 7.71 Å (0.4 μB on Pa)", "energy_meV_per_magnetic_atom": 0.0}, {"order": "spins opposed in none of the Pa–Pa pairs at 5.72 Å and half at 7.71 Å (0.3 μB on Pa)", "energy_meV_per_magnetic_atom": 18.5}]}, "structure": {"cell": {"a": 10.131, "c": 5.717}, "sites": [["Hg", "4d", 0, 0.5, 0.25], ["Pa", "2a", 0, 0, 0], ["Br", "2b", 0, 0, 0.5], ["Br", "8h", 0.1872, 0.1872, 0]], "relaxed_in": "r²SCAN+rVV10", "starting_structure": "a calculated one from the Alexandria database"}, "ground_state": {"method": "r²SCAN+rVV10", "program": "dft", "energy_above_hull_meV_per_atom": 94}, "notes_on_the_results": {"notes": ["By their coarse meshes of k-points, the list's energies can be several meV off.", "The magnetic order is undecided, since the lowest states are too close to rank with confidence. One of them has a net moment of 0.5 μB per formula unit, and the values are for another. Spins are opposed in all of the Pa–Pa pairs at 5.72 Å and in half at 7.71 Å. The spins form alternating (101) layers, 5.0 Å apart. The pairs that Br bridges at over 140° are Pa–Br–Pa at 5.72 Å (180°), all opposed.", "This is the lowest state found from 11 collinear starts. The list's distances and energies, per Pa, are from rougher runs with fewer k-points, on the structure relaxed from parallel spins. With the full k-points, and relaxed only where that promised a gain, this state lies 0.6 meV per Pa below parallel spins. Relaxing this order promised next to no gain, so its structure is the one to which the parallel start relaxed. The list leaves out the state without moments, which lies at +108.", "r²SCAN puts the filled 5f levels of protactinium too high and the empty ones too low, which can close a gap. Such salts are usually insulators, so the real crystal may well have a gap."]}}